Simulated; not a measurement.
{"formula": "NaY(CO3)2", "space_group": "C2/c", "property": "effective masses", "method": {"name": "r²SCAN without spin–orbit coupling or phonons, as the bare bands' conductivity masses, averaged over each edge's carriers at 300 K", "program": "The DFT code and BoltzTraP2 26.3.1", "known_error": "In our tests against HSE06 with spin–orbit coupling, r²SCAN's mean masses were 8% off for the electrons of 12 semiconductors and 13% off for the holes of nine, which were mostly too light."}, "notes": ["A carrier's mass is the harmonic mean over directions.", "The distance to the next band is the least at one k-point, among the states within 0.1 eV of the edge.", "Coordinates of k are in the reciprocal axes of the conventional cell.", "The remaining notes are on the crystal's structure and ground state.", "The gap in r²SCAN is typically 20 to 30% too narrow, by our tests."], "values": {"electron_mass_mₑ": 1.2, "electron_masses_by_direction_mₑ": {"along b": 1.0, "at 19° from the normal to the ab plane": 1.1, "at 19° from a": 1.7}, "electron_density_of_states_mass_mₑ": 1.2, "effective_density_of_conduction_states_at_300_K_per_cm3": 3.4e+19, "conduction_bottom_at": "zone-boundary point k = (0, 1, 0)", "distance_to_the_next_conduction_band_eV": 0.76, "hole_mass_mₑ": 2.8, "hole_masses_by_direction_mₑ": {"at 12° from [101]": 1.9, "along b": 2.0, "at 7° from [10−1]": 17}, "hole_density_of_states_mass_mₑ": 4.1, "effective_density_of_valence_states_at_300_K_per_cm3": 2.1e+20, "valence_top_at": "zone-boundary point k = (0, 1, 0)", "distance_to_the_next_valence_band_eV": 0.38}, "structure": {"cell": {"a": 7.419, "b": 10.017, "c": 6.859, "beta": 106.3}, "sites": [["Na", "4e", 0, 0.101, 0.25], ["Y", "4e", 0, 0.5795, 0.25], ["C", "8f", 0.2304, 0.3553, 0.2443], ["O", "8f", 0.0859, 0.3881, 0.0934], ["O", "8f", 0.1991, 0.0524, 0.6291], ["O", "8f", 0.2142, 0.2651, 0.7383]], "relaxed_in": "r²SCAN", "starting_structure": "a calculated one from the Alexandria database"}, "ground_state": {"method": "r²SCAN", "program": "dft", "energy_above_hull_meV_per_atom": 8, "magnetic_order": "none"}, "run_times": {"this_property": ["r²SCAN single point with band energies, 5 runs (20 atoms, 45 k-points): from 9 s (bands at 72 k-points) to 67 s (bands at 320 k-points) on 16 vCPUs, summing to 2.0 min.", "BoltzTraP2, band interpolation and Boltzmann transport (20 atoms, 5 bands, 522 irreducible k-points): 7 s on 4 vCPUs (Intel Xeon).", "Together these used 32 vCPU-minutes."]}}